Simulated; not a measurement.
{"formula": "Hf2FePd", "space_group": "P4/mmm", "property": "magnetic moments under pressure", "method": {"name": "r²SCAN, from cells of slightly less and more volume with the shape and atoms relaxed, at 0 K", "program": "dft", "known_error": "In our tests of r²SCAN on three strongly magnetic metals, the net moment's fall with pressure was within 12% of the measured one in two of them, but three times too small in YFe₂, and in 29 crystals whose d ln m/d ln V was 1 or more, another meta-GGA found no magnetic order in half, and typically differed by a factor of two in the rest."}, "notes": ["The values leave out spin–orbit coupling.", "The remaining notes are on the crystal's structure and ground state.", "r²SCAN puts the magnetic metals Cr, Fe and Co too low in energy beside many of their compounds, so one that has been made can seem unstable, most of all where that element is among its competing phases.", "r²SCAN can give a metal moments that are too large, or that the real one lacks, and can choose the wrong order."], "structure": {"cell": {"a": 3.209, "c": 6.596}, "sites": [["Hf", "2g", 0, 0, 0.2332], ["Fe", "1c", 0.5, 0.5, 0], ["Pd", "1d", 0.5, 0.5, 0.5]], "relaxed_in": "r²SCAN", "starting_structure": "a calculated one from the Alexandria database"}, "values": {"log_moment_slope_with_log_volume": 1.87, "hydrostatic_bulk_modulus_GPa": 153}, "ground_state": {"method": "r²SCAN", "program": "dft", "energy_above_hull_meV_per_atom": 44, "magnetic_order": "antiferromagnetic"}, "notes_on_the_results": {"notes": ["With 2% less and more volume (steps of 0.02 in ln V), and the shape and atoms relaxed, in the same magnetic order, the pressure changes by +3.20 and −2.94 GPa, which is a bulk modulus of 153 GPa. Each 1% of volume changes a by 0.35% and c by 0.30%.", "The integral of the spin density's size, which is 0.69 μB per atom, changes by −3.69% when squeezed and by +3.79% when stretched, so d ln m/d ln V is 1.87."]}, "run_times": {"this_property": ["r²SCAN relaxation in a fixed cell, 5 runs (8 atoms, 676 k-points, spin-polarised): from 18 s (2 steps) to 27 s (1 step) on 16 vCPUs (AMD EPYC), summing to 2.0 min."]}}